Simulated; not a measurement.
{"material": "amorphous SiO₂/largely crystalline HfO₂ with an oxide layer of C, at 3.6×10¹⁴ cations/cm²", "family": "thinner and thicker dipole layers between amorphous silica and largely crystalline hafnia", "design": {"dopant": "C", "codopant": null, "share": 50, "cations": 4}, "added_cations_1e14_per_cm2": {"C": 3.63}, "method": "Learned potentials made this structure. NEP89 quenched the two films, and PET-MAD relaxed them, and then, with every mass set to 25 u, melted the middle of the stack at 5000 K, held it at 3200 K for 4.5 ps, cooled it to 1400 K in 9 ps and then to 100 K, and relaxed it. r²SCAN at 500 eV (PAW, Γ point, dipole correction) then relaxed it for up to 12 steps, towards 0.12 eV/Å. Atoms tagged 0 stayed where the potentials put them, and those tagged 2 moved as one body. The undoped stacks' and crystalline oxides' values were calculated beforehand in the DFT code, with the same PAW files. A threshold shift is the vacuum step of a blank, which is the same stack with a layer of HfO₂, less this stack's. In trials with C alone, at eight cations a cell, no chain of bonds joined the silica to the hafnia in 12 of 16 cells. The shift of such a cell is that of two separate faces with the oxide between them, and not of a bonded gate stack. About half of the carbon was free CO₂. The blank's layer has as many cations as this one. What HSE06 adds to the blank is taken from a blank with eight. No cell was tested for whether bonds still join the silica to the hafnia.", "check_against_measurements": "At this dose the method failed its check. With La, Al and Y, mean shifts from the blank were 0.165 V off, where predicting no shift gives 0.166, though the three came out in the measured order. From the stack with no layer, which wasn't the check's zero, they were 0.05 V off. The measured values were interpolated or scaled from other doses, and the other elements and quantities are unchecked at this one. No measured shift was compared for C.", "limits": "There is no silicon channel, gate metal or fixed charge, and the layer was put at the interface by hand. The potentials have no explicit long-range electrostatics. PET-MAD's energies favour large dipoles more than r²SCAN's do, so it probably exaggerates differences between layers. The slab's free faces can set its gap. The melt's height is fixed by an assumed volume for each oxide, which the added thickness mostly repeats.", "note": "This is one small glass. Its step scatters from glass to glass by 0.6 to 1.2 V, depending on the layer, so only the mean of many is a prediction. A state's shares are as the DFT code divides it among the atoms, and another division would give other shares.", "zero_of_the_shifts": "The blank only adds HfO₂ to HfO₂, which should shift nothing, yet its vacuum step lies 0.21 ± 0.05 V from that of the stack with no layer, for an unknown cause. So the zero of these shifts is unsure by about that much, and those from the blank were mostly more negative than the measured ones.", "r2SCAN": {"vacuum_step_hafnia_less_silica_eV": -1.5, "slab_gap_eV": 4.539, "highest_filled_state_shares": {"O": 0.95, "Si": 0.01, "Hf": 0.04, "C": 0.0}, "lowest_empty_state_shares": {"O": 0.4, "Si": 0.0, "Hf": 0.6, "C": 0.0}, "threshold_shift_V": -0.353, "largest_force_left_eV_per_angstrom": 0.093, "dopants": {"C": {"effective_coordination_number": 2.09, "oxygen_bond_angstrom": 1.183, "share_of_its_oxygens_on_Si": 0.11, "share_of_its_oxygens_on_Hf": 0.22}}, "Si_O_Si_bridges": 43, "oxygens_on_one_Si": 10, "O_O_bonds": 0}, "structure_from_the_learned_potentials": {"cell_angstrom": [10.5, 10.5, 28.0], "elements": "O O O O Si O Si O O O O O Si O O Si Si Si O Si Si O O O Si O Si O O Si O O O Si O O O O O Si Si O O Si O O O O O Si Si O O O O O O Si Si O Si O O O Si Si O O Si O O Si O O Hf Hf O O O O O O O O O Hf Hf O Hf O Hf Hf Hf Hf O O Hf O Hf O O O O O O O O Hf Hf O Hf Hf Hf O O O Hf O O O O O O Hf O Hf O O O O O O Hf Hf O O O Hf O O O O Hf Hf O O O O C C O O O O C C", "tags": "101100001101111010111001000011101101111100010001011101000000111001010010112112121122211212111222212212111212222211222221211211111212212111122212111111111111", "positions_angstrom": [[4.08, 7.948, 10.16], [8.443, 6.073, 7.557], [6.211, 4.197, 11.693], [5.33, 9.653, 11.622], [9.724, 2.888, 8.039], [2.887, 0.908, 7.743], [4.263, 3.494, 6.711], [10.034, 6.24, 5.547], [0.838, 8.72, 9.876], [2.292, 2.842, 12.743], [4.219, 4.968, 6.044], [9.928, 6.531, 9.934], [3.578, 1.764, 8.97], [4.793, 5.451, 9.925], [10.01, 3.445, 14.062], [7.697, 0.242, 5.568], [1.596, 2.411, 11.376], [8.454, 5.959, 5.924], [6.442, 1.492, 11.546], [8.556, 3.229, 14.767], [6.195, 5.533, 10.769], [3.634, 6.554, 7.906], [2.22, 6.694, 5.741], [0.328, 1.311, 11.503], [1.938, 1.7, 6.657], [7.77, 4.581, 5.334], [6.352, 8.117, 5.828], [4.83, 7.526, 5.684], [7.564, 5.45, 9.865], [5.883, 0.288, 10.585], [8.546, 3.003, 11.474], [3.028, 2.708, 5.955], [8.918, 8.802, 8.691], [8.97, 5.599, 9.023], [8.655, 2.882, 6.851], [9.365, 1.932, 9.298], [6.011, 6.945, 11.618], [4.52, 2.094, 14.738], [2.64, 1.966, 10.254], [9.843, 2.428, 10.78], [7.491, 9.409, 8.211], [9.236, 10.458, 5.125], [0.541, 7.594, 7.642], [1.263, 0.04, 15.861], [6.641, 9.567, 5.096], [3.904, 3.24, 8.303], [10.012, 4.357, 8.673], [6.889, 9.98, 9.603], [6.643, 8.289, 7.411], [3.653, 6.531, 9.497], [7.082, 2.891, 12.117], [3.756, 7.872, 12.826], [7.672, 0.173, 7.202], [7.018, 6.925, 14.521], [0.144, 10.117, 7.41], [0.609, 8.67, 5.241], [5.844, 3.1, 6.54], [0.024, 8.908, 8.49], [0.727, 7.261, 6.042], [7.322, 1.73, 5.016], [0.823, 7.16, 10.417], [0.555, 3.558, 10.827], [2.125, 6.282, 10.028], [1.306, 0.767, 5.484], [0.179, 10.134, 5.779], [4.817, 8.108, 11.609], [0.671, 2.4, 7.457], [0.844, 6.302, 14.014], [3.73, 6.478, 6.308], [7.495, 7.1, 5.282], [4.842, 0.953, 9.536], [7.357, 3.101, 5.922], [10.334, 5.213, 19.367], [2.276, 1.742, 18.818], [7.482, 7.044, 22.556], [1.268, 3.429, 18.882], [4.09, 10.35, 14.354], [8.63, 1.794, 22.984], [2.366, 8.505, 18.753], [8.956, 3.545, 21.171], [5.287, 1.89, 19.276], [10.392, 8.801, 19.34], [3.379, 5.29, 22.981], [0.982, 3.541, 20.978], [0.943, 8.793, 22.936], [1.25, 10.486, 18.823], [1.402, 3.246, 14.456], [8.631, 8.792, 22.984], [9.16, 4.985, 17.464], [6.23, 3.546, 20.971], [6.136, 6.912, 18.887], [6.03, 0.125, 18.763], [3.649, 5.302, 16.799], [7.482, 3.544, 22.557], [3.385, 8.797, 22.98], [6.189, 8.795, 22.925], [4.821, 8.796, 21.45], [7.324, 2.974, 13.708], [10.073, 8.794, 21.462], [3.384, 1.794, 22.98], [9.513, 6.046, 12.708], [3.701, 3.544, 21.163], [7.963, 3.142, 18.204], [4.916, 6.953, 17.314], [2.282, 5.208, 18.285], [3.706, 7.044, 21.171], [0.023, 3.41, 17.305], [4.821, 1.796, 21.45], [7.485, 0.043, 22.557], [0.94, 1.795, 22.938], [10.073, 1.795, 21.463], [2.235, 3.542, 22.561], [9.112, 1.626, 17.556], [8.468, 9.202, 15.605], [8.954, 7.047, 21.166], [6.185, 5.295, 22.928], [2.235, 7.044, 22.561], [6.232, 7.042, 20.969], [0.984, 7.047, 20.977], [7.487, 5.574, 18.477], [3.705, 0.047, 21.164], [2.991, 7.442, 15.858], [2.525, 4.497, 15.442], [2.239, 0.044, 22.562], [5.156, 10.118, 17.089], [0.822, 7.06, 18.821], [0.82, 7.32, 12.083], [10.304, 1.665, 19.321], [7.844, 0.263, 18.202], [0.937, 5.298, 22.929], [5.037, 5.346, 19.41], [8.627, 5.297, 22.98], [4.818, 5.294, 21.452], [6.141, 3.685, 18.75], [6.189, 1.797, 22.924], [5.173, 8.773, 19.284], [2.448, 10.196, 16.917], [2.225, 7.827, 14.111], [10.199, 6.676, 17.246], [8.958, 0.044, 21.171], [0.983, 0.043, 20.981], [6.232, 0.043, 20.971], [3.809, 8.713, 17.349], [10.069, 5.297, 21.456], [7.523, 8.114, 17.414], [5.214, 5.498, 14.778], [8.629, 1.891, 15.672], [1.194, 9.387, 14.722], [0.095, 6.464, 12.951], [8.006, 8.673, 16.507], [4.981, 3.938, 17.194], [8.325, 4.541, 15.71], [0.095, 0.154, 17.044], [1.482, 1.475, 15.212], [4.313, 0.973, 14.556], [6.134, 6.199, 14.642]]}, "structure_after_r2SCAN": {"cell_angstrom": [10.5, 10.5, 28.0], "elements": "O O O O Si O Si O O O O O Si O O Si Si Si O Si Si O O O Si O Si O O Si O O O Si O O O O O Si Si O O Si O O O O O Si Si O O O O O O Si Si O Si O O O Si Si O O Si O O Si O O Hf Hf O O O O O O O O O Hf Hf O Hf O Hf Hf Hf Hf O O Hf O Hf O O O O O O O O Hf Hf O Hf Hf Hf O O O Hf O O O O O O Hf O Hf O O O O O O Hf Hf O O O Hf O O O O Hf Hf O O O O C C O O O O C C", "tags": "101100001101111010111001000011101101111100010001011101000000111001010010112112121122211212111222212212111212222211222221211211111212212111122212111111111111", "positions_angstrom": [[4.164, 7.934, 10.096], [8.443, 6.073, 7.557], [6.271, 4.189, 11.75], [5.328, 9.631, 11.616], [9.724, 2.888, 8.039], [2.887, 0.908, 7.743], [4.263, 3.494, 6.711], [10.034, 6.24, 5.547], [0.827, 8.699, 9.888], [2.294, 2.581, 12.78], [4.219, 4.968, 6.044], [9.926, 6.522, 9.928], [3.588, 1.755, 8.96], [4.802, 5.416, 9.958], [10.047, 3.006, 14.075], [7.697, 0.242, 5.568], [1.598, 2.288, 11.378], [8.454, 5.959, 5.924], [6.438, 1.478, 11.492], [8.586, 2.833, 14.768], [6.231, 5.492, 10.769], [3.634, 6.554, 7.906], [2.22, 6.694, 5.741], [0.316, 1.207, 11.429], [1.938, 1.7, 6.657], [7.77, 4.581, 5.334], [6.352, 8.117, 5.828], [4.83, 7.526, 5.684], [7.572, 5.379, 9.841], [5.875, 0.264, 10.566], [8.571, 2.956, 11.487], [3.028, 2.708, 5.955], [8.918, 8.801, 8.684], [8.972, 5.588, 9.016], [8.655, 2.882, 6.851], [9.352, 1.932, 9.286], [6.121, 6.943, 11.549], [4.788, 1.511, 14.722], [2.656, 1.92, 10.245], [9.854, 2.38, 10.773], [7.491, 9.409, 8.211], [9.236, 10.458, 5.125], [0.541, 7.594, 7.642], [1.444, -0.433, 15.817], [6.641, 9.567, 5.096], [3.904, 3.24, 8.303], [10.012, 4.357, 8.673], [6.889, 9.949, 9.608], [6.643, 8.289, 7.411], [3.681, 6.511, 9.493], [7.103, 2.832, 12.116], [3.843, 7.667, 12.72], [7.672, 0.173, 7.202], [6.962, 6.53, 14.516], [0.144, 10.117, 7.41], [0.609, 8.67, 5.241], [5.844, 3.1, 6.54], [0.024, 8.908, 8.49], [0.727, 7.261, 6.042], [7.322, 1.73, 5.016], [0.824, 7.136, 10.422], [0.589, 3.482, 10.862], [2.152, 6.292, 10.031], [1.306, 0.767, 5.484], [0.179, 10.134, 5.779], [4.895, 8.06, 11.547], [0.671, 2.4, 7.457], [1.04, 5.85, 13.843], [3.73, 6.478, 6.308], [7.495, 7.1, 5.282], [4.855, 0.929, 9.498], [7.357, 3.101, 5.922], [10.521, 4.584, 19.333], [2.441, 1.144, 18.794], [7.69, 6.417, 22.518], [1.417, 2.817, 18.834], [4.227, 9.777, 14.443], [8.838, 1.167, 22.946], [2.553, 7.878, 18.659], [9.164, 2.919, 21.133], [5.49, 1.268, 19.238], [10.591, 8.195, 19.3], [3.587, 4.664, 22.944], [1.19, 2.914, 20.94], [1.151, 8.167, 22.899], [1.393, 9.902, 18.769], [1.434, 2.814, 14.525], [8.839, 8.165, 22.946], [9.319, 4.423, 17.488], [6.438, 2.919, 20.934], [6.274, 6.303, 18.853], [6.226, -0.495, 18.722], [3.845, 4.692, 16.812], [7.69, 2.917, 22.52], [3.593, 8.171, 22.943], [6.397, 8.169, 22.888], [5.029, 8.169, 21.413], [7.339, 2.759, 13.708], [10.281, 8.168, 21.424], [3.592, 1.168, 22.942], [9.612, 5.733, 12.658], [3.909, 2.917, 21.125], [8.166, 2.576, 18.214], [5.057, 6.356, 17.266], [2.463, 4.594, 18.284], [3.914, 6.418, 21.133], [0.192, 2.839, 17.213], [5.029, 1.169, 21.413], [7.693, -0.584, 22.52], [1.148, 1.169, 22.901], [10.281, 1.168, 21.425], [2.443, 2.916, 22.523], [9.249, 1.071, 17.456], [8.783, 8.498, 15.667], [9.162, 6.42, 21.128], [6.393, 4.668, 22.89], [2.443, 6.417, 22.524], [6.44, 6.416, 20.932], [1.192, 6.42, 20.939], [7.648, 4.978, 18.51], [3.913, -0.58, 21.126], [3.178, 6.986, 15.718], [2.629, 4.009, 15.48], [2.447, -0.583, 22.525], [5.337, 9.534, 17.053], [1.034, 6.45, 18.788], [0.826, 7.17, 12.097], [10.464, 1.068, 19.258], [8.022, -0.317, 18.111], [1.145, 4.672, 22.892], [5.19, 4.723, 19.363], [8.835, 4.67, 22.943], [5.026, 4.667, 21.415], [6.319, 3.073, 18.72], [6.397, 1.17, 22.887], [5.358, 8.164, 19.25], [2.596, 9.65, 16.886], [2.366, 7.434, 14.013], [10.381, 6.098, 17.24], [9.166, -0.583, 21.134], [1.191, -0.584, 20.944], [6.44, -0.583, 20.934], [3.97, 8.141, 17.246], [10.277, 4.671, 21.419], [7.721, 7.513, 17.478], [5.242, 4.984, 14.72], [8.625, 1.455, 15.627], [1.321, 8.952, 14.655], [0.201, 6.142, 12.882], [8.272, 8.019, 16.572], [5.162, 3.311, 17.148], [8.4, 4.108, 15.762], [0.255, -0.348, 16.971], [1.686, 1.013, 15.197], [4.513, 0.398, 14.594], [6.119, 5.75, 14.619]]}, "run_times": ["melt and quench of 2 cells with the learned potential PET-MAD, 64 runs (156 atoms): 2,138 to 4,787 s each on 4 vCPUs (AMD EPYC, Intel Xeon).", "r²SCAN relaxation, 121 runs (156 atoms): 128 to 679 s each on 16 vCPUs (AMD EPYC, Intel Xeon).", "HSE06 single point, 3 runs (156 atoms): 426 to 552 s each on 16 vCPUs (AMD EPYC)."]}